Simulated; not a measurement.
{"material": "amorphous SiO₂/largely crystalline HfO₂ with an oxide layer of 75% Nb and 25% Be", "family": "dipole layers between amorphous silica and largely crystalline hafnia", "design": {"dopant": "Nb", "codopant": "Be", "share": 25}, "added_cations_1e14_per_cm2": {"Be": 1.81, "Nb": 5.44}, "method": "Learned potentials made this structure. NEP89 quenched the two films, and PET-MAD relaxed them, and then, with every mass set to 25 u, melted the middle of the stack at 5000 K, held it at 3200 K for 4.5 ps, cooled it to 1400 K in 9 ps and then to 100 K, and relaxed it. r²SCAN at 500 eV (PAW, Γ point, dipole correction) then relaxed it for up to 12 steps, towards 0.12 eV/Å. Atoms tagged 0 stayed where the potentials put them, and those tagged 2 moved as one body. The undoped stacks' and crystalline oxides' values were calculated beforehand in the DFT code, with the same PAW files. A threshold shift is the vacuum step of a blank, which is the same stack with a layer of HfO₂, less this stack's.", "check_against_measurements": "This method missed its check: for six elements, differences between mean shifts were 0.32 V off, where 0.25 was allowed and predicting no change gives 0.44. That supports a large change's direction, and not its size. The other quantities are unchecked. No measured shift was compared for Be. No measured shift was compared for Nb.", "limits": "There is no silicon channel, gate metal or fixed charge, and the layer was put at the interface by hand. The potentials have no explicit long-range electrostatics. PET-MAD's energies favour large dipoles more than r²SCAN's do, so it probably exaggerates differences between layers. The slab's free faces can set its gap. The melt's height is fixed by an assumed volume for each oxide, which the added thickness mostly repeats.", "note": "This is one small glass. Its step scatters from glass to glass by 0.6 to 1.2 V, depending on the layer, so only the mean of many is a prediction. A state's shares are as the DFT code divides it among the atoms, and another division would give other shares.", "zero_of_the_shifts": "The blank only adds HfO₂ to HfO₂, which should shift nothing, yet its vacuum step lies 0.26 ± 0.05 V from that of the stack with no layer, for an unknown cause. So the zero of these shifts is unsure by about that much, and those from the blank were mostly more negative than the measured ones. This layer's mean shift is negative from the blank and positive from the stack with no layer, so the calculation doesn't show which way it moves a threshold.", "threshold_shift_of_all_cells_V": {"mean": -0.161, "standard_error": 0.064, "cells": 128, "mean_from_the_stack_with_no_layer": 0.104}, "r2SCAN": {"vacuum_step_hafnia_less_silica_eV": -0.539, "slab_gap_eV": 2.764, "highest_filled_state_shares": {"O": 0.96, "Si": 0.0, "Hf": 0.04, "Nb": 0.0, "Be": 0.0}, "lowest_empty_state_shares": {"O": 0.35, "Si": 0.02, "Hf": 0.05, "Nb": 0.58, "Be": 0.01}, "threshold_shift_V": -0.85, "largest_force_left_eV_per_angstrom": 0.81, "dopants": {"Be": {"effective_coordination_number": 3.54, "oxygen_bond_angstrom": 1.614, "share_of_its_oxygens_on_Si": 0.62, "share_of_its_oxygens_on_Hf": 0.5}, "Nb": {"effective_coordination_number": 4.6, "oxygen_bond_angstrom": 1.906, "share_of_its_oxygens_on_Si": 0.25, "share_of_its_oxygens_on_Hf": 0.68}}, "Si_O_Si_bridges": 43, "oxygens_on_one_Si": 11, "O_O_bonds": 0}, "structure_from_the_learned_potentials": {"cell_angstrom": [10.5, 10.5, 29.0], "elements": "O O O Si O O Si Si O O O O O O Si O O Si Si O O O Si O O Si Si Si Si O O O Si Si O O O O O O O O O Si O Si O O O O O O Si Si Si O Si O Si O Si O O Si O Si Si O O O O O O O Hf O O O Hf O O O Hf O O O O Hf Hf Hf O Hf Hf Hf O Hf Hf O Hf O Hf Hf O O O Hf Hf O O O O O Hf O O O Hf O O O Hf Hf O Hf O Hf Hf O O O O O O O O O Hf O O O O O O O Nb O O O Nb Be O O Nb Be O O O Nb O Nb O O O Nb O O O O O", "tags": "0010101110110011100001100000111101010111100011001100110001111111000011002121222112111212221121211121112122122111121222122221211111122211222212121111111111111111111111111", "positions_angstrom": [[1.993, 1.491, 8.762], [4.124, 2.274, 7.365], [1.924, 9.921, 11.934], [9.264, 4.665, 5.841], [8.354, 6.225, 9.681], [5.684, 2.677, 5.334], [5.189, 9.073, 9.103], [3.981, 7.058, 10.779], [8.182, 0.902, 10.148], [8.797, 4.752, 7.396], [8.774, 8.842, 9.713], [9.633, 5.002, 11.661], [2.145, 7.383, 7.825], [10.11, 0.345, 8.518], [5.086, 4.149, 10.232], [9.973, 10.237, 11.562], [3.737, 3.487, 9.545], [0.971, 0.713, 7.755], [4.201, 2.12, 5.759], [4.209, 0.537, 5.397], [8.827, 8.846, 5.85], [5.124, 3.536, 11.78], [8.71, 10.319, 9.058], [0.707, 1.694, 6.472], [6.186, 9.282, 5.83], [2.077, 8.446, 6.593], [9.853, 7.606, 6.16], [4.667, 9.713, 6.218], [4.282, 3.131, 13.156], [8.943, 1.701, 15.235], [3.546, 4.368, 13.953], [6.443, 4.07, 9.289], [0.854, 7.152, 8.79], [9.543, 5.175, 10.109], [7.365, 2.613, 7.464], [3.943, 8.121, 9.558], [4.688, 10.034, 7.807], [4.659, 7.953, 11.988], [0.482, 5.756, 9.522], [0.913, 8.451, 9.845], [8.015, 6.148, 19.007], [10.065, 7.369, 7.787], [2.804, 2.816, 5.186], [7.881, 3.848, 8.382], [5.676, 9.837, 10.501], [8.629, 0.642, 11.68], [1.689, 9.894, 7.197], [1.978, 3.761, 7.463], [1.006, 5.592, 13.404], [7.16, 7.808, 11.374], [3.549, 8.567, 5.917], [7.71, 10.076, 7.854], [9.713, 2.253, 13.947], [1.592, 6.874, 12.629], [2.926, 2.761, 8.332], [8.186, 3.61, 5.168], [1.425, 3.113, 6.078], [6.418, 7.987, 8.826], [7.67, 7.661, 9.843], [0.352, 7.838, 12.261], [6.276, 9.069, 11.868], [8.871, 1.956, 12.576], [6.09, 8.925, 13.535], [0.618, 9.123, 11.301], [9.304, 6.249, 5.424], [7.235, 2.443, 5.842], [7.643, 9.903, 6.243], [7.726, 0.898, 5.552], [9.03, 3.727, 9.537], [2.527, 6.591, 11.333], [0.268, 4.088, 5.507], [0.856, 7.983, 5.609], [8.393, 4.814, 23.78], [0.368, 7.474, 15.995], [1.849, 3.062, 23.404], [4.384, 4.756, 20.141], [8.391, 1.315, 23.775], [0.377, 10.063, 22.018], [9.764, 8.312, 22.305], [0.318, 2.527, 17.953], [9.948, 8.398, 20.17], [0.375, 3.064, 22.016], [1.796, 8.759, 16.559], [7.042, 6.952, 16.522], [3.064, 7.497, 17.705], [3.1, 10.07, 21.82], [0.647, 1.583, 13.691], [1.849, 10.063, 23.406], [1.85, 6.561, 23.4], [7.1, 6.562, 23.408], [3.775, 8.974, 15.814], [6.788, 5.209, 17.674], [4.516, 8.314, 22.302], [0.361, 10.25, 19.794], [3.144, 8.314, 23.772], [8.595, 2.84, 19.633], [0.265, 5.453, 15.397], [4.144, 8.423, 20.135], [7.096, 3.062, 23.404], [8.147, 1.613, 18.007], [4.782, 3.115, 19.049], [4.644, 0.479, 15.966], [0.701, 1.313, 23.832], [8.373, 9.116, 14.762], [3.144, 4.812, 23.77], [9.763, 1.313, 22.304], [3.663, 3.659, 15.846], [5.952, 8.316, 23.832], [5.625, 3.061, 22.014], [4.899, 6.926, 15.001], [9.583, 1.176, 20.193], [4.927, 4.459, 17.2], [2.007, 1.373, 17.836], [3.102, 6.564, 21.816], [8.858, 8.545, 17.683], [5.628, 6.564, 22.018], [4.511, 1.312, 22.304], [0.702, 4.815, 23.83], [5.716, 9.468, 17.381], [8.351, 10.063, 21.821], [7.099, 10.063, 23.404], [9.761, 4.813, 22.305], [8.394, 8.313, 23.778], [3.558, 6.531, 19.576], [0.703, 8.31, 23.831], [5.02, 7.671, 16.9], [5.058, 9.969, 19.275], [6.816, 3.692, 19.125], [3.148, 2.021, 12.732], [6.838, 8.968, 19.704], [2.921, 1.738, 15.898], [8.35, 6.563, 21.822], [0.378, 6.562, 22.01], [5.951, 4.812, 23.829], [4.934, 1.346, 20.026], [9.981, 5.179, 17.24], [4.514, 4.812, 22.3], [5.95, 1.312, 23.831], [3.097, 3.058, 21.817], [3.142, 1.314, 23.78], [0.838, 9.973, 17.826], [8.347, 3.066, 21.82], [3.582, 0.066, 17.839], [5.63, 10.064, 22.012], [2.194, 0.514, 13.473], [1.865, 0.902, 19.774], [4.821, 5.752, 10.4], [2.909, 3.122, 18.267], [8.708, 7.747, 15.846], [7.181, 9.985, 14.135], [1.561, 9.986, 14.989], [5.504, 1.908, 17.198], [8.28, 7.917, 19.323], [10.31, 4.728, 12.89], [5.023, 2.54, 14.523], [7.415, 10.32, 12.41], [1.835, 4.57, 16.336], [7.404, 1.968, 16.385], [4.003, 10.34, 13.931], [4.265, 8.294, 13.966], [2.524, 7.613, 13.722], [5.367, 6.573, 18.526], [6.591, 0.469, 15.258], [0.77, 4.354, 18.306], [1.808, 5.609, 19.2], [9.937, 4.266, 19.795], [8.999, 6.273, 14.785], [7.462, 3.82, 16.342], [9.984, 3.85, 14.145]]}, "structure_after_r2SCAN": {"cell_angstrom": [10.5, 10.5, 29.0], "elements": "O O O Si O O Si Si O O O O O O Si O O Si Si O O O Si O O Si Si Si Si O O O Si Si O O O O O O O O O Si O Si O O O O O O Si Si Si O Si O Si O Si O O Si O Si Si O O O O O O O Hf O O O Hf O O O Hf O O O O Hf Hf Hf O Hf Hf Hf O Hf Hf O Hf O Hf Hf O O O Hf Hf O O O O O Hf O O O Hf O O O Hf Hf O Hf O Hf Hf O O O O O O O O O Hf O O O O O O O Nb O O O Nb Be O O Nb Be O O O Nb O Nb O O O Nb O O O O O", "tags": "0010101110110011100001100000111101010111100011001100110001111111000011002121222112111212221121211121112122122111121222122221211111122211222212121111111111111111111111111", "positions_angstrom": [[1.993, 1.491, 8.762], [4.124, 2.274, 7.365], [2.08, 9.857, 11.873], [9.264, 4.665, 5.841], [8.313, 6.194, 9.509], [5.684, 2.677, 5.334], [5.222, 9.084, 9.079], [4.014, 7.044, 10.672], [8.206, 0.872, 10.142], [8.797, 4.752, 7.396], [8.792, 8.814, 9.672], [9.368, 5.182, 11.703], [2.145, 7.383, 7.825], [10.11, 0.345, 8.518], [5.109, 4.15, 10.167], [10.095, 10.217, 11.496], [3.74, 3.479, 9.54], [0.971, 0.713, 7.755], [4.201, 2.12, 5.759], [4.209, 0.537, 5.397], [8.827, 8.846, 5.85], [5.231, 3.562, 11.702], [8.722, 10.297, 9.047], [0.707, 1.694, 6.472], [6.186, 9.282, 5.83], [2.077, 8.446, 6.593], [9.853, 7.606, 6.16], [4.667, 9.713, 6.218], [4.466, 3.058, 13.073], [9.255, 1.454, 15.081], [3.66, 4.188, 13.951], [6.449, 4.076, 9.231], [0.854, 7.152, 8.79], [9.476, 5.198, 10.134], [7.365, 2.613, 7.464], [3.96, 8.151, 9.502], [4.688, 10.034, 7.807], [4.744, 7.879, 11.886], [0.438, 5.783, 9.571], [0.942, 8.449, 9.822], [8.365, 5.86, 18.854], [10.065, 7.369, 7.787], [2.804, 2.816, 5.186], [7.881, 3.848, 8.382], [5.757, 9.802, 10.485], [8.74, 0.594, 11.638], [1.689, 9.894, 7.197], [1.978, 3.761, 7.463], [1.044, 5.468, 13.188], [7.216, 7.717, 11.282], [3.549, 8.567, 5.917], [7.71, 10.076, 7.854], [9.954, 2.158, 13.816], [1.669, 6.781, 12.54], [2.926, 2.761, 8.332], [8.186, 3.61, 5.168], [1.425, 3.113, 6.078], [6.42, 7.987, 8.748], [7.681, 7.633, 9.738], [0.479, 7.843, 12.282], [6.398, 9.0, 11.811], [9.027, 1.915, 12.496], [6.278, 8.732, 13.46], [0.737, 9.103, 11.289], [9.304, 6.249, 5.424], [7.235, 2.443, 5.842], [7.643, 9.903, 6.243], [7.726, 0.898, 5.552], [9.026, 3.727, 9.55], [2.561, 6.579, 11.201], [0.268, 4.088, 5.507], [0.856, 7.983, 5.609], [8.891, 4.535, 23.573], [0.707, 7.168, 15.792], [2.347, 2.782, 23.197], [4.846, 4.514, 19.946], [8.889, 1.036, 23.568], [0.875, 9.784, 21.811], [10.262, 8.033, 22.098], [0.641, 2.32, 17.979], [10.413, 8.079, 19.953], [0.873, 2.785, 21.81], [2.084, 8.487, 16.373], [7.376, 6.634, 16.256], [3.412, 7.237, 17.543], [3.598, 9.79, 21.614], [0.893, 1.499, 13.559], [2.347, 9.783, 23.199], [2.348, 6.282, 23.192], [7.598, 6.283, 23.2], [4.061, 8.764, 15.711], [7.161, 4.95, 17.508], [5.014, 8.035, 22.095], [0.746, 9.952, 19.625], [3.642, 8.035, 23.565], [9.081, 2.579, 19.411], [0.726, 5.145, 15.256], [4.594, 8.145, 19.946], [7.594, 2.782, 23.197], [8.479, 1.321, 17.833], [5.22, 2.839, 18.921], [4.946, 0.228, 15.844], [1.199, 1.034, 23.625], [8.611, 8.853, 14.632], [3.642, 4.532, 23.563], [10.261, 1.033, 22.098], [4.05, 3.376, 15.799], [6.45, 8.037, 23.625], [6.123, 2.782, 21.807], [5.121, 6.702, 14.823], [9.99, 0.897, 19.993], [5.293, 4.288, 17.081], [2.379, 1.14, 17.737], [3.6, 6.285, 21.609], [9.25, 8.133, 17.476], [6.126, 6.285, 21.811], [5.009, 1.032, 22.097], [1.2, 4.536, 23.623], [6.061, 9.214, 17.19], [8.849, 9.784, 21.614], [7.597, 9.783, 23.197], [10.259, 4.534, 22.098], [8.892, 8.033, 23.571], [3.984, 6.27, 19.397], [1.201, 8.031, 23.624], [5.35, 7.417, 16.719], [5.489, 9.698, 19.118], [7.253, 3.401, 18.931], [3.417, 1.873, 12.66], [7.287, 8.719, 19.483], [3.218, 1.468, 15.742], [8.848, 6.283, 21.615], [0.876, 6.283, 21.803], [6.449, 4.533, 23.622], [5.417, 1.07, 19.863], [10.305, 4.946, 17.056], [5.012, 4.533, 22.093], [6.448, 1.033, 23.624], [3.595, 2.779, 21.61], [3.64, 1.035, 23.573], [1.22, 9.732, 17.656], [8.845, 2.787, 21.613], [3.985, -0.111, 17.745], [6.128, 9.784, 21.804], [2.436, 0.406, 13.423], [2.239, 0.622, 19.638], [4.844, 5.751, 10.267], [3.36, 2.842, 18.085], [9.023, 7.428, 15.609], [7.421, 9.754, 14.037], [1.815, 9.787, 14.874], [5.788, 1.754, 16.983], [8.699, 7.606, 19.171], [9.873, 5.079, 13.071], [5.332, 2.474, 14.36], [7.572, 10.205, 12.37], [2.176, 4.296, 16.279], [7.737, 1.736, 16.228], [4.24, 10.149, 13.818], [4.436, 8.092, 13.849], [2.697, 7.379, 13.655], [5.782, 6.375, 18.342], [6.863, 0.279, 15.106], [1.105, 4.179, 18.188], [2.203, 5.365, 19.067], [10.312, 4.127, 19.694], [9.374, 6.034, 14.435], [7.817, 3.578, 16.157], [10.125, 3.735, 14.103]]}, "run_times": ["melt and quench of 2 cells with the learned potential PET-MAD, 64 runs (169 atoms): 3,645 to 6,798 s each on 4 vCPUs (AMD EPYC).", "r²SCAN relaxation, 128 runs (169 atoms): 113 to 1,267 s each on 16 vCPUs (AMD EPYC, Intel Xeon).", "HSE06 single point, 4 runs (169 atoms): 490 to 841 s each on 16 vCPUs (AMD EPYC, Intel Xeon)."]}